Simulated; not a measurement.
{"step": "Co(CH2CHCH2)* → Co(CH2CHCH)* + H*", "face": "CoAl(110)", "about": "Part of a network of reactions for the thermal atomic layer deposition of CoAl on itself. The slab was cut from the crystal at rev-vdW-DF2's lattice (a = 2.839 Å), and is 6.2 Å thick, with its lowest 50% of atoms held and Al and Co outermost. It's the face that NiAl and RhAl have lowest in rev-vdW-DF2, and its surface energy is 5% above that of CoAl's own lowest, (210), at the middle of the film's range of chemical potentials. In rev-vdW-DF2's tests of this slab with Cl, CO and an adatom, a finer k-mesh than the energies' moved an energy of adsorption by up to 0.02 eV (0.8%), a wider cell (where the site was the same) by 0.006 eV (0.3%), and more held layers by 0.04 eV (1.9%), where the percentages are of those energies' mean size. The clean slab has no moment in rev-vdW-DF2, but r²SCAN+rVV10 has a magnetic state that is 41 meV an atom lower, which isn't used.", "method": "Plane-wave PAW DFT in our DFT code. rev-vdW-DF2 made the structures and vibrations, from starts that learned potentials proposed, and r²SCAN+rVV10, optB88-vdW and RPBE are single points on those structures. optB88-vdW is close kin to rev-vdW-DF2, so their agreement shows little, and RPBE has no dispersion, so it binds large fragments too weakly. A star marks what is adsorbed. Each fragment is alone in its cell on a clean face, where a film that grows is crowded and rough. Energies are electronic, with no zero-point energy unless they say so. The slab is Al32Co32, with its lowest 32 atoms held, in a cell of 0.91 nm² by 22.5 Å, with a dipole correction. Its k-mesh is 2×2 shifted for structures and 3×3 shifted for energies, which are extrapolated from a Gaussian smearing of 0.2 eV. Each energy had a search for lower electronic states. rev-vdW-DF2's also tested for a magnet, and the other methods have spin only where it found one. Wavenumbers are with the slab held still, so by the reduced mass the stretch of a bond to one of its atoms is too low, by up to about half where that atom is much the lighter. Reactants and products are each at their lowest found, and apart, from runs that aren't among those timed here. Atoms count as bonded within 1.22 times the sum of their covalent radii plus 0.1 Å, and hollows of different stacking aren't told apart.", "search": "The learned potential PET-MAD began 18 scans and 40 guesses with the bonds half made, and refined the lowest, which it also tried at 24 other places. Another learned potential climbed from 32 copies of the lowest tops. DFT tried 4 of the lowest paths, and a lower one may exist. Moves between sites and conformers are taken to be faster than the step. One calculator jumped between all these structures, which is the likely cause of any warning on its trajectory's energy.", "known_errors": ["Against 15 barriers of small molecules on Ru, Rh, Ir and NiAl, derived from measurements (three are those of functionals that match molecular beams, one of them RPBE), the mean absolute error was 0.41 eV (46% of the mean size) in rev-vdW-DF2, 0.50 (55%) in r²SCAN+rVV10, 0.35 (39%) in optB88-vdW and 0.16 (18%) in RPBE. On average rev-vdW-DF2 put the 7 from the gas 0.56 eV (77%) too low, the 5 splittings on the surface 0.29 eV (31%) too low and the 3 recombinations 0.28 eV (22%) too high. In rev-vdW-DF2, 29 differences between them of over 0.2 eV (0.87 on average) were 58% off, and 86% had the right sign. So rev-vdW-DF2 missed our pass mark (0.2 eV and 25%, with differences under 50% off and 85% right in sign). RPBE met it. Trends between faces are barely tested. No measured case had a halogen, a precursor or a large ligand, or was on Mo or a silicide.", "In all 26 whole reactions that were checked against tabulated enthalpies (of metal halides, carbonyls and RuO₄), all four methods put the way from the gaseous precursor to the film too far uphill, by a mean 1.6 to 1.9 eV a molecule (47% to 57% of the mean size). Their spread doesn't show this error, and how it's shared among the steps is unknown.", "A random 162 steps were searched again on PET-MAD alone, about three times as hard and from another seed. In rev-vdW-DF2 its top was over 0.1 eV lower (about 14% of a typical barrier) in 24, and that much higher in 11. Only 10 of the lower ones were converged saddles that lead to the products, and those were at most 0.5 eV lower.", "As a test of the program alone, VASP made r²SCAN+rVV10 single points on the same structures for 1099 steps of smaller fragments without spin. Its barriers differed from our DFT code's by a mean 0.004 eV (0.6% of their mean size), and by at most 0.03."], "outcome": "The top is a saddle that was converged on DFT's forces, with a negative curvature along its mode. DFT relaxations from its two sides gave the structures before and after it. Those could stop at 0.05 eV/Å, so either may be a shelf and no true minimum.", "top_above_the_reactants_eV": {"rev-vdW-DF2": 0.47, "optB88-vdW": 0.62, "RPBE": 0.75}, "reaction_energy_eV": {"rev-vdW-DF2": -0.04, "optB88-vdW": 0.12, "RPBE": 0.35, "signs": "differ"}, "rates": {"about": "By transition-state theory, at kT/h over the highest in free energy of the top and the two sides, with no tunnelling, diffusion or count of equivalent paths. Where two fragments meet, a constant is per site, and is to be multiplied by both coverages. The adsorbate's atoms vibrate harmonically on a rigid slab, with imaginary modes and those under 50 cm⁻¹ raised to that, which understates the entropy of what is loosely bound.", "°C": [200, 300, 400], "forward": {"rev-vdW-DF2_zero_point_change_to_the_top_eV": -0.22, "rev-vdW-DF2_prefactor_over_the_top_at_300_°C_per_s": "1.4e+12", "log10_rate_constant_per_s": {"rev-vdW-DF2": [9.5, 10.0, 10.4], "r²SCAN+rVV10": [9.8, 10.3, 10.6], "optB88-vdW": [7.8, 8.7, 9.2], "RPBE": [6.4, 7.4, 8.2], "range": [3.4, 2.9, 2.4], "range_without_RPBE": [2.0, 1.6, 1.4]}}, "backward": {"rev-vdW-DF2_zero_point_change_to_the_top_eV": -0.03, "rev-vdW-DF2_prefactor_over_the_top_at_300_°C_per_s": "1.1e+13", "log10_rate_constant_per_s": {"rev-vdW-DF2": [8.0, 8.9, 9.6], "r²SCAN+rVV10": [8.5, 9.3, 9.9], "optB88-vdW": [8.0, 9.0, 9.6], "RPBE": [9.0, 9.8, 10.3], "range": [1.0, 0.9, 0.7], "range_without_RPBE": [0.5, 0.4, 0.3]}}}, "in_rev-vdW-DF2": {"apart": {"Co(CH2CHCH2)*": "Co to 2 Al and 2 Co", "Co(CH2CHCH)*": "Co to 2 Al and 2 Co; C to 1 Al and 2 Co; C to 1 Co", "H*": "H to 2 Co"}, "along_the_path": {"before": {"eV_against_the_top_on_the_structures_mesh": -0.42, "parting_C7–H8_Å": 1.14, "bonded": "Co to 2 Al and 2 Co; C to 1 Al and 2 Co"}, "top": {"eV_against_the_top_on_the_structures_mesh": 0.0, "parting_C7–H8_Å": 1.71, "bonded": "Co to 2 Al and 2 Co; C to 1 Al; C to 1 Al and 2 Co; H to 1 Co"}, "after": {"eV_against_the_top_on_the_structures_mesh": -0.49, "parting_C7–H8_Å": 2.82, "bonded": "Co to 2 Al and 2 Co; C to 1 Al and 2 Co; H to 2 Co; H to 1 Co"}}, "at_the_top": {"bonds_to_the_slab_Å": {"Co1–Co(s)": [2.25, 2.35], "Co1–Al(s)": [2.41, 2.78], "C5–Al(s)": [2.52], "C7–Co(s)": [2.0, 2.07], "C7–Al(s)": [2.12], "H8–Co(s)": [1.51]}, "own_bonds_Å": {"Co1–C2": 2.04, "C2–H3": 1.1, "C2–H4": 1.09, "Co1–C5": 2.2, "C2–C5": 1.41, "C5–H6": 1.1, "C5–C7": 1.48, "C7–H9": 1.13}, "bader_charge_e": -0.97, "bader_charges_e": {"Co1": -0.05, "C2": -0.19, "H3": 0.03, "H4": 0.03, "C5": -0.13, "H6": 0.04, "C7": -0.65, "H8": -0.1, "H9": 0.04}, "work_function_eV": {"clean": 5.0, "with_it": 4.32}, "d_band_centre_of_the_bonded_atoms_when_clean_eV": -0.72, "moment_of_the_cell_μB": 3.33, "largest_move_of_a_slab_atom_Å": 0.18, "wavenumbers_cm-1": "741i 105 112 142 166 206 261 308 344 390 429 513 599 682 830 843 908 1041 1119 1213 1333 1432 1872 2659 2998 3003 3083", "structure_Å": "Co1 0.00 0.00 1.58; C2 -1.35 0.33 3.07; H3 -0.78 0.33 4.00; H4 -2.17 -0.40 3.01; C5 -1.41 1.52 2.31; H6 -0.69 2.30 2.56; C7 -2.46 1.94 1.36; H8 -2.43 3.65 1.42; H9 -3.48 1.75 1.79; Al(s) -1.29 1.04 -0.17; Al(s) 1.97 -1.25 0.07; Co(s) 1.16 1.08 -0.15; Co(s) -0.51 -1.31 -0.18; Co(s) -3.72 1.16 -0.09; Co(s) -2.22 3.35 -0.05"}}, "doubts": ["Some of these results are doubtful; see the notes after them."], "notes_on_the_results": {"doubts": ["Co(CH2CHCH2)* has a moment, but r²SCAN+rVV10 would make the whole slab a magnet. So that method ran without spin, and its energy includes rev-vdW-DF2's change with spin, of -0.08 eV.", "Co(CH2CHCH2)* had the program's warning on its electronic state: lower energy magnetic state.", "Co(CH2CHCH)* has a moment, but r²SCAN+rVV10 would make the whole slab a magnet. So that method ran without spin, and its energy includes rev-vdW-DF2's change with spin, of -0.24 eV.", "The top has a moment, but r²SCAN+rVV10 would make the whole slab a magnet. So that method ran without spin, and its energy includes rev-vdW-DF2's change with spin, of -0.35 eV."]}, "run_times": ["a search for a fragment's poses with the learned potential PET-MAD (73 atoms): 535 s on 16 vCPUs (AMD EPYC).", "a search for a step's saddles with the learned potential PET-MAD (73 atoms): 562 s on 16 vCPUs (AMD EPYC).", "rev-vdW-DF2 search for a saddle and its ends in our DFT code, with the learned potential PET-MAD choosing the steps, 2 runs (73 atoms): 1,069 to 1,950 s each on 16 vCPUs (AMD EPYC).", "rev-vdW-DF2 relaxation of a slab in our DFT code (64 atoms): 17 s on 16 vCPUs (AMD EPYC).", "rev-vdW-DF2 single point on a slab in our DFT code, with a search for lower electronic states, 4 runs (64 to 73 atoms): 11 to 732 s each on 16 vCPUs (AMD EPYC).", "r²SCAN+rVV10 single point on a slab in our DFT code, with a search for lower electronic states, 2 runs (64 to 73 atoms): 62 to 156 s each on 16 vCPUs (AMD EPYC).", "optB88-vdW single point on a slab in our DFT code, with a search for lower electronic states, 2 runs (64 to 73 atoms): 23 to 636 s each on 16 vCPUs (AMD EPYC).", "RPBE single point on a slab in our DFT code, with a search for lower electronic states, 2 runs (64 to 73 atoms): 15 to 455 s each on 16 vCPUs (AMD EPYC).", "searches for saddles and their ends with a learned potential, and not DFT (73 atoms): 26 s on one shared H100.", "rev-vdW-DF2 force constants of an adsorbate by finite differences in our DFT code, 2 runs (73 atoms): 421 to 834 s each on 16 vCPUs (AMD EPYC)."]}